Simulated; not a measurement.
{"formula": "CoNi", "space_group": "C2/m", "property": "magnetic ground state among collinear orders", "method": {"name": "r²SCAN", "program": "dft", "known_error": "On metals of V to Ni other than oxides and halides in our tests, it told rightly whether a magnet has a net moment or is an antiferromagnet in 82 of 96, made strong magnets' net moments 14% too large on average, and gave moments to 13 of 22 that have no magnetic order. Its competing phases and elements may have used any of our builds. Put on one zero, their energies agreed within 0.13 meV per atom in nine of ten, but about one magnetic run in fifty ended in another state."}, "notes": ["The moments are spins alone, and a site's is that within a sphere whose radius is about 0.4 of its atom's shortest bond.", "Moments that are too large can reverse the polarisation's sign, as they do in iron.", "r²SCAN puts the magnetic metals Cr, Fe and Co too low in energy beside many of their compounds, so one that has been made can seem unstable, most of all where that element is among its competing phases.", "In our tests r²SCAN made most magnetic metals' net moments too large, a few by over half. A weak moment can be several times too large, and even a large one may not be real."], "caution": "Some of these results are doubtful; see the notes after them.", "structure": {"cell": {"a": 8.14, "b": 2.432, "c": 4.344, "beta": 98.73}, "sites": [["Co", "4i", 0.1245, 0, 0.3706], ["Ni", "4i", 0.3761, 0, 0.127]], "relaxed_in": "r²SCAN", "starting_structure": "a calculated one from the Alexandria database"}, "values": {"magnetic_order": "ferromagnetic", "kind_of_order_is_decided_in_this_method": true, "net_moment_μB_per_formula_unit": 2.58, "magnetisation_T": 1.42, "site_moments_μB": {"Co": 2.01, "Ni": 0.77}, "spin_polarisation_at_fermi_level_percent": -67, "list_of_orders": [{"order": "parallel spins", "energy_meV_per_magnetic_atom": 0}, {"order": "spins opposed in none of the Co–Co pairs at 2.43 Å, 1/3 of the Ni–Ni pairs at 2.44 Å, none of the Co–Ni pairs at 2.45 Å and none of the Co–Co pairs at 2.46 Å (0.4 μB on Ni)", "energy_meV_per_magnetic_atom": 91}, {"order": "spins opposed in none of the Co–Co pairs at 2.43 Å, none of the Ni–Ni pairs at 2.44 Å, 1/3 of the Co–Ni pairs at 2.45 Å and none of the Co–Co pairs at 2.46 Å", "energy_meV_per_magnetic_atom": 123}, {"order": "spins opposed in all of the Co–Co pairs at 2.43 Å, all of the Ni–Ni pairs at 2.44 Å, 1/3 of the Co–Ni pairs at 2.45 Å and none of the Co–Co pairs at 2.46 Å (0.2 μB on Ni)", "energy_meV_per_magnetic_atom": 191}]}, "measured": ["Measured on NiCo (Fm-3m): ordered moment 1.8 μB (for Co, neutron diffraction).", "Measured on CoNi (alloy, Fm-3m): ordered moment 0.65 μB (for Ni, neutron diffuse scattering).", "Measured on NiCo (Fm-3m): ordered moment 0.6 μB (for Ni, neutron diffraction).", "Measured on NiCo (Fm-3m): saturation moment per atom 1.2 μB (extrapolated to 0 K and infinite field, magnetic induction).", "Measured on Co0.5Ni0.5 (alloy, Fm-3m): saturation moment per atom 1.14 μB.", "Measured on Co0.5Ni0.5 (alloy, fcc, Fm-3m): saturation moment per atom 1.173 μB (298 K)."], "ground_state": {"method": "r²SCAN", "program": "dft", "energy_above_hull_meV_per_atom": 29}, "notes_on_the_results": {"notes": ["By their coarse meshes of k-points, the list's energies can be several meV off.", "The polarisation is averaged over about 0.1 eV, and is negative since it favours the minority spin.", "The crystal lies 29 meV per atom above another structure of this formula, one from our own calculations in space group Pmma.", "This is the lowest state found from 24 collinear starts. The list's distances and energies, per Co or Ni atom, are from rougher runs with fewer k-points, on the structure relaxed from parallel spins. With the two compared states relaxed and with the full k-points, the best other state lies 87 meV per Co or Ni atom higher. The list leaves out further states, from +130 up."]}}